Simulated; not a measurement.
{"formula": "Ba2MgWO6", "space_group": "Fm-3m", "property": "the electronic and static permittivities, Born charges and optical vibrations at Γ", "method": {"name": "the dielectric response, starting from the crystal as relaxed in r²SCAN0", "program": "our DFT code", "run_in": "r²SCAN0", "as_run": ["Our DFT code calculated the response to a field and the vibrations at Γ by perturbation theory in r²SCAN0, for the relaxed crystal."], "by_quantity": ["birefringence: r²SCAN0, of the electrons alone, at long wavelengths; in size", "refractive index: r²SCAN0, of the electrons alone, at long wavelengths"], "in_general": "Perturbation theory gives the electronic permittivity and, except in most magnets, the Born charges. Where it can't take the ground state's functional, another stands in. Harmonic vibrations give the ions' part. Against measurements, r²SCAN's electronic permittivity was typically 5% off (HSE06's 2%), at worst 31% high or 66% low, and the top frequency 3%. Across 120 crystals, r²SCAN's static permittivity was typically 4% off below 20, and 21% above. Our DFT code gives the electrons' response and force constants. A repeat uses VASP. Our own scripts take slopes where runs give only forces or Berry phases, impose symmetry and sum rules, find the modes, and apply Gonze and Lee's formulas."}, "notes": ["Our DFT code calculated the response to a field and the vibrations at Γ by perturbation theory in r²SCAN0, for the relaxed crystal."], "structure": {"cell": {"a": 8.07}, "sites": [["Ba", "8c", 0.25, 0.25, 0.25], ["Mg", "4a", 0, 0, 0], ["W", "4b", 0.5, 0.5, 0.5], ["O", "24e", 0.2627, 0, 0]], "relaxed_in": "r²SCAN0", "starting_structure": "a measured one from the Crystallography Open Database"}, "values": {"electronic_permittivity": 3.86, "static_permittivity": 20.0, "refractive_index": 1.964, "birefringence": 0, "lowest_optical_vibration_at_Γ_in_cm⁻¹": 127, "highest_vibration_at_Γ_without_the_longitudinal_shift_in_cm⁻¹": 850, "highest_vibration_at_Γ_with_the_longitudinal_shift_in_cm⁻¹": 850}, "notes_on_the_results": {"notes": ["Electronic permittivity ε∞, with the ions held: 3.86. Well below the gap and above the vibrations, the mean gives a refractive index of 1.964.", "Born charges in e, as means over directions: Ba +2.76, Mg +2.83, W +6.73, O −2.51 (principal values −3.72, −1.91 and −1.91).", "Static permittivity, with the ions free and the cell held: 20.0. Of the 16.2 that the ions add to the mean, 9.03 comes from the vibration at 285 cm⁻¹ (kinetic energy 57% Mg and 37% O) and 5.34 from that at 143 cm⁻¹ (52% Ba, 29% W and 17% O). The polar vibrations' mean frequency, weighted by what each adds and taken over inverse squares, is 205 cm⁻¹.", "Optical vibrations at Γ, without the longitudinal shift, in cm⁻¹: 127 (×3), 143* (×3), 156 (×3), 281 (×3), 285* (×3), 336* (×3), 458 (×3), 569 (×2), 606* (×3), 850. Those marked * are infrared-active. The lowest one's kinetic energy is 100% Ba, and the highest one's 100% O. With the field that a long polar wave brings, the polar vibrations reach 729 cm⁻¹ at most, so the highest frequency is still the 850 of one that isn't polar."]}, "run_times": {"this_calculation": ["Our DFT code, r²SCAN0 DFPT Γ-point phonons with their ground state (10 atoms, 4×4×4 k-mesh): 3.5 min on 16 vCPUs (AMD EPYC).", "Our DFT code, r²SCAN0 single point (10 atoms, 3×3×3 k-mesh): 25 s on 16 vCPUs (AMD EPYC).", "Our DFT code, r²SCAN0 DFPT permittivity and Born charges with their ground state (10 atoms, 3×3×3 k-mesh): 25 s on 16 vCPUs (AMD EPYC).", "Together these used 69 vCPU-minutes."]}}